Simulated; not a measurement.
{"step": "MoO(OH)* → MoO* + OH*", "face": "Mo₅Si₃(110)", "about": "Part of a network of reactions for the thermal atomic layer deposition of Mo5Si3 on itself. The slab was cut from the crystal at rev-vdW-DF2's lattice (a = 9.661, c = 4.905 Å), and is 6.8 Å thick, with its lowest 39% of atoms held and Si outermost. In rev-vdW-DF2 it had the lowest surface energy of 18 endings of 3 low-index faces that aren't polar, each in its smallest cell, at chemical potentials midway between those of the film's equilibria with its two neighbouring solids. In rev-vdW-DF2's tests of this slab with Cl, CO and an adatom, a finer k-mesh than the energies' moved an energy of adsorption by up to 0.01 eV (0.7%), a wider cell (where the site was the same) by 0.010 eV (0.5%), and more held layers by 0.11 eV (5.8%), where the percentages are of those energies' mean size.", "method": "Plane-wave PAW DFT in our DFT code. rev-vdW-DF2 made the structures and vibrations, from starts that learned potentials proposed, and r²SCAN+rVV10, optB88-vdW and RPBE are single points on those structures. optB88-vdW is close kin to rev-vdW-DF2, so their agreement shows little, and RPBE has no dispersion, so it binds large fragments too weakly. A star marks what is adsorbed. Each fragment is alone in its cell on a clean face, where a film that grows is crowded and rough. Energies are electronic, with no zero-point energy unless they say so. The slab is Mo30Si24, with its lowest 21 atoms held, in a cell of 1.01 nm² by 22.5 Å, with a dipole correction. Its k-mesh is 2×2 shifted for structures and 3×3 for energies, which are extrapolated from a Gaussian smearing of 0.2 eV. Each energy had a search for lower electronic states. rev-vdW-DF2's also tested for a magnet, and the other methods have spin only where it found one. Wavenumbers are with the slab held still, so by the reduced mass the stretch of a bond to one of its atoms is too low, by up to about half where that atom is much the lighter. Reactants and products are each at their lowest found, and apart, from runs that aren't among those timed here. Atoms count as bonded within 1.22 times the sum of their covalent radii plus 0.1 Å, and hollows of different stacking aren't told apart.", "search": "The learned potential PET-MAD began 18 scans and 40 guesses with the bonds half made, and refined the lowest, which it also tried at 24 other places. Another learned potential climbed from 32 copies of the lowest tops. DFT tried 2 of the lowest paths, and a lower one may exist. Moves between sites and conformers are taken to be faster than the step. One calculator jumped between all these structures, which is the likely cause of any warning on its trajectory's energy.", "known_errors": ["Against 15 barriers of small molecules on Ru, Rh, Ir and NiAl, derived from measurements (three are those of functionals that match molecular beams, one of them RPBE), the mean absolute error was 0.41 eV (46% of the mean size) in rev-vdW-DF2, 0.50 (55%) in r²SCAN+rVV10, 0.35 (39%) in optB88-vdW and 0.16 (18%) in RPBE. On average rev-vdW-DF2 put the 7 from the gas 0.56 eV (77%) too low, the 5 splittings on the surface 0.29 eV (31%) too low and the 3 recombinations 0.28 eV (22%) too high. In rev-vdW-DF2, 29 differences between them of over 0.2 eV (0.87 on average) were 58% off, and 86% had the right sign. So rev-vdW-DF2 missed our pass mark (0.2 eV and 25%, with differences under 50% off and 85% right in sign). RPBE met it. Trends between faces are barely tested. No measured case had a halogen, a precursor or a large ligand, or was on Mo or a silicide.", "In all 26 whole reactions that were checked against tabulated enthalpies (of metal halides, carbonyls and RuO₄), all four methods put the way from the gaseous precursor to the film too far uphill, by a mean 1.6 to 1.9 eV a molecule (47% to 57% of the mean size). Their spread doesn't show this error, and how it's shared among the steps is unknown.", "A random 162 steps were searched again on PET-MAD alone, about three times as hard and from another seed. In rev-vdW-DF2 its top was over 0.1 eV lower (about 14% of a typical barrier) in 24, and that much higher in 11. Only 10 of the lower ones were converged saddles that lead to the products, and those were at most 0.5 eV lower.", "As a test of the program alone, VASP made r²SCAN+rVV10 single points on the same structures for 1099 steps of smaller fragments without spin. Its barriers differed from our DFT code's by a mean 0.004 eV (0.6% of their mean size), and by at most 0.03."], "outcome": "On the lowest proposed path DFT couldn't converge this step's saddle, so the barrier is only an estimate, which may be too high or too low. The top is no stationary point: DFT relaxed it with its reacting coordinates held where PET-MAD's path was highest, and with springs on any other bond within the adsorbate that was about to part. ", "reaction_energy_eV": {"rev-vdW-DF2": 0.21, "r²SCAN+rVV10": 0.26, "optB88-vdW": 0.2, "RPBE": 0.05, "range": "0.21 eV, 117% of their mean size (0.06 eV without RPBE)", "signs": "agree"}, "in_rev-vdW-DF2": {"apart": {"MoO(OH)*": "Mo to 3 Mo and 3 Si; O to 2 Mo", "MoO*": "Mo to 3 Mo and 3 Si", "OH*": "O to 2 Mo"}, "at_the_top": {"bonds_to_the_slab_Å": {"Mo1–Si(s)": [2.46, 2.47, 2.47], "Mo1–Mo(s)": [2.98, 3.05, 3.15], "O2–Mo(s)": [2.07, 2.1]}, "own_bonds_Å": {"O2–H3": 0.97, "Mo1–O4": 1.71}, "bader_charge_e": -0.41, "bader_charges_e": {"Mo1": 0.98, "O2": -1.18, "H3": 0.61, "O4": -0.82}, "work_function_eV": {"clean": 4.92, "with_it": 5.21}, "d_band_centre_of_the_bonded_atoms_when_clean_eV": -0.34, "largest_move_of_a_slab_atom_Å": 0.19, "wavenumbers_cm-1": "465i 85 117 154 169 197 251 320 475 718 916 3661", "structure_Å": "Mo1 0.00 0.00 0.89; O2 -2.88 0.47 0.69; H3 -2.87 0.45 1.66; O4 -0.48 -0.21 2.51; Mo(s) 0.58 0.61 -2.05; Si(s) -0.96 -1.31 -0.96; Mo(s) 1.71 -1.83 -1.02; Mo(s) -1.90 1.48 -0.87; Si(s) 2.26 0.58 0.08; Si(s) 0.50 2.28 0.09; Mo(s) -3.78 -0.48 -0.92"}}, "run_times": ["a search for a fragment's poses with the learned potential PET-MAD (58 atoms): 418 s on 16 vCPUs (AMD EPYC).", "a search for a step's saddles with the learned potential PET-MAD (58 atoms): 504 s on 16 vCPUs (Intel Xeon).", "rev-vdW-DF2 search for a saddle and its ends in our DFT code, with the learned potential PET-MAD choosing the steps (58 atoms): 2,470 s on 16 vCPUs (AMD EPYC).", "rev-vdW-DF2 relaxation of a slab in our DFT code (54 atoms): 20 s on 16 vCPUs (AMD EPYC).", "rev-vdW-DF2 single point on a slab in our DFT code, with a search for lower electronic states, 3 runs (54 to 58 atoms): 14 to 227 s each on 16 vCPUs (AMD EPYC, Intel Xeon).", "r²SCAN+rVV10 single point on a slab in our DFT code, with a search for lower electronic states, 2 runs (54 to 58 atoms): 100 to 105 s each on 16 vCPUs (AMD EPYC, Intel Xeon).", "optB88-vdW single point on a slab in our DFT code, with a search for lower electronic states, 2 runs (54 to 58 atoms): 19 to 41 s each on 16 vCPUs (AMD EPYC).", "RPBE single point on a slab in our DFT code, with a search for lower electronic states, 2 runs (54 to 58 atoms): 16 to 21 s each on 16 vCPUs (AMD EPYC).", "searches for saddles and their ends with a learned potential, and not DFT (58 atoms): 8 s on one shared H100.", "rev-vdW-DF2 force constants of an adsorbate by finite differences in our DFT code (58 atoms): 412 s on 16 vCPUs (Intel Xeon)."]}